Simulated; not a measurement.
{"formula": "Mg4Co", "space_group": "Ibam", "property": "relaxed structure and formation energy", "method": {"name": "r²SCAN", "program": "dft", "known_error": "On magnetic metals in our tests, it missed measured formation enthalpies by 0.08 eV per atom and volumes by 2% on average. Its competing phases and elements may have used any of our builds. Put on one zero, their energies agreed within 0.13 meV per atom in nine of ten, but about one magnetic run in fifty ended in another state."}, "notes": ["A learned potential took the relaxation's first steps, and DFT finished it. No distortion of lower symmetry was looked for, except any that an order of spins or orbitals brings, so the crystal may be unstable against one.", "The hull is built from a list of measured and predicted phases of these elements, in the same method. Most of those were relaxed by a learned potential and then loosely by DFT, which in a few left the potential's cell as it was.", "In our tests the cohesive energies of 22 transition metals missed by 0.4 eV per atom on average, and a compound carries its elements' errors in proportion.", "The states at the Fermi level are averaged over about 0.1 eV.", "A label such as Mg1 counts that element's sites, in the structure's order.", "The formation energy is relative to hcp Mg and ferromagnetic fcc Co (lower in r²SCAN than its usual form).", "Our list of phases has no other structure of this formula, so none was compared.", "r²SCAN puts the magnetic metals Cr, Fe and Co too low in energy beside many of their compounds, so one that has been made can seem unstable, most of all where that element is among its competing phases. In our tests, the formation energies of CoSb, Co₂P, Zr₂Co, HfCo₂, FeGe, FeSi and Cr₃Si lay about 0.1 to 0.2 eV per atom above measured ones, but those of Pt's alloys with Cr or Fe (CrPt₃, FePt, FePt₃ and Fe₃Pt) lay about as far below.", "r²SCAN can give a metal moments that are too large, or that the real one lacks, and can choose the wrong order."], "caution": "Some of these results are doubtful; see the notes after them.", "structure": {"cell": {"a": 5.92, "b": 12.886, "c": 5.104}, "sites": [["Mg", "8j", 0.1473, 0.1752, 0], ["Mg", "8j", 0.1596, 0.4141, 0], ["Co", "4a", 0, 0, 0.25]], "relaxed_in": "r²SCAN", "before_relaxation": {"source": "a calculated one from the Alexandria database", "space_group": "Ibam", "cell": {"a": 6.031, "b": 12.729, "c": 5.165}, "sites": [["Mg", "8j", 0.148, 0.1731, 0], ["Mg", "8j", 0.1652, 0.4162, 0], ["Co", "4a", 0, 0, 0.25]]}}, "values": {"formation_energy_eV_per_atom": 0.089, "energy_above_hull_meV_per_atom": 89, "cohesive_energy_eV_per_atom": 2.22, "band_gap_eV": 0.0, "states_at_fermi_level_per_eV_per_atom": 0.36, "unenhanced_sommerfeld_coefficient_mJ_per_K2_per_mol_of_atoms": 0.86, "density_g_per_cm3": 2.66, "volume_Å3_per_atom": 19.47, "magnetic_order": "ferromagnetic", "kind_of_order_is_decided_in_this_method": false, "net_moment_μB_per_formula_unit": 1.36, "dimensions_of_bonding": 3, "is_polar": false, "nearest_neighbours_Å": {"Co–Co": 2.55, "Mg–Co": 2.63}, "neighbours": {"Mg1": "2 Co at 2.74 Å (56° apart) and 12 Mg at 3.02 to 3.55 Å", "Mg2": "2 Co at 2.63 Å (58° apart) and 10 Mg at 2.91 to 3.38 Å", "Co": "2 Co at 2.55 Å and 8 Mg (4 at 2.63 and 4 at 2.74 Å)"}, "lowest_mixture_of_other_formulas": [{"formula": "Mg", "share_of_atoms": 0.8}, {"formula": "Co", "share_of_atoms": 0.2}], "energy_above_that_mixture_meV_per_atom": 89}, "notes_on_the_results": {"notes": ["The magnetic order is undecided, since the lowest states are too close to rank with confidence."]}, "run_times": {"relaxation_and_ground_state": ["The learned potential PET-OMat, first guess at the structure, which DFT may not use (10 atoms): 10 s on 4 vCPUs (Intel Xeon).", "r²SCAN single point, 7 runs (10 atoms): from 8 s to 22 s (both of those: 160 k-points, spin-polarised, light settings) on 4 vCPUs, summing to 1.7 min.", "r²SCAN single point, 11 runs (spin-polarised): from 12 s (20 atoms, 80 k-points, light settings) to 1.9 min (40 atoms, 120 k-points) on 16 vCPUs, summing to 6.0 min.", "r²SCAN relaxation, 4 runs (spin-polarised): from 23 s (10 atoms, 240 k-points, 6 steps) to 2.1 min (40 atoms, 120 k-points, 5 steps) on 16 vCPUs, summing to 3.9 min.", "r²SCAN single point with band energies (10 atoms, 480 k-points, bands at 220 k-points, spin-polarised): 23 s on 16 vCPUs (Intel Xeon).", "Together these used 2.9 vCPU-hours."]}}